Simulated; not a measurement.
{"formula": "TiP2O6F2", "space_group": "P-3", "property": "surface energy and band edges", "of": {"face": "(0 0 0 1)", "termination": "F, with P at 1.54 Å beneath it as cut"}, "method": {"name": "r²SCAN+rVV10 on a slab, with HSE06 for the band edges that are marked so", "program": "dft", "known_error": "In our tests on ten faces, ionisation energies were on average 0.4 eV off in HSE06 and 0.8 in r²SCAN, and up to 1.1 and 1.7 too low (MgO), and seven faces' affinities 0.3 and 0.4 eV off on average, and up to 0.9 and 1.2; the surface energy is untested."}, "notes": ["Layers, chains or molecules can stay where the learned potential left them, with forces under the limit, so the outer atoms' moves are unsure.", "The cut breaks no bond between nearest neighbours.", "The slab is bare and stoichiometric. A learned potential (PET-OMat) chose its cut and starting positions, from which r²SCAN+rVV10 relaxed it, with its middle held. A reconstruction may have been missed.", "The remaining notes are on the crystal's structure and ground state.", "In a wide-gap oxide of Ti, V, Nb, Ta, Mo or W, the gap in r²SCAN+rVV10 is typically 0 to 15% below the measured edge of absorption, by our tests."], "caution": "The crystal's structure or ground state is in some doubt; see the notes after the results.", "values": {"surface_energy_J_per_m2": 0.12, "cleavage_energy_meV_per_A2": 14.9, "ionisation_energy_eV": 8.79, "electron_affinity_eV": 5.14, "ionisation_energy_hse06_eV": 9.7, "electron_affinity_hse06_eV": 4.73, "gap_at_face_eV": 3.65, "tensile_surface_stress_averaged_over_directions_N_per_m": 0.2, "outer_atoms_move_out_from_slab_middle_A": {"F": 0.0}}, "structure": {"cell": {"a": 5.057, "c": 6.332}, "sites": [["Ti", "1a", 0, 0, 0], ["P", "2d", "1/3", "2/3", 0.2405], ["O", "6g", 0.0914, 0.3479, 0.1763], ["F", "2d", "1/3", "2/3", 0.4841]], "relaxed_in": "r²SCAN+rVV10", "starting_structure": "a calculated one from the Open Quantum Materials Database", "slab": {"atoms": 33, "thickness_A": 19.0, "surface_cell": {"a": 5.06, "b": 5.06, "gamma": 120.0}}}, "ground_state": {"method": "r²SCAN+rVV10", "program": "dft", "energy_above_hull_meV_per_atom": 0, "magnetic_order": "none"}, "notes_on_the_results": {"notes": ["The remaining notes are on the crystal's structure and ground state.", "The crystal's relaxation moved far from the starting structure."]}, "run_times": {"this_property": ["The learned potential PET-OMat, first guess at the structure, which DFT may not use (11 atoms): 16 s on 4 vCPUs (AMD EPYC).", "The learned potential PET-OMat, screening and relaxations of candidate slabs (at most 128 atoms, 14 faces): 16 min on 16 vCPUs (AMD EPYC).", "r²SCAN+rVV10 relaxation in a fixed cell, 2 runs (16 k-points, cell with vacuum): 7 s (33 atoms, 4 steps) and 11 s (22 atoms, 7 steps) on 16 vCPUs.", "r²SCAN+rVV10 single point, 4 runs: from 7 s (11 atoms, 4×4×4 k-mesh) to 19 s (33 atoms, 16 k-points, cell with vacuum) on 4 vCPUs (Intel Xeon), summing to 53 s.", "r²SCAN+rVV10 single point with band energies (33 atoms, 16 k-points, bands at 14 k-points, cell with vacuum): 13 s on 16 vCPUs (Intel Xeon).", "r²SCAN+rVV10 single point with band energies, 2 runs (11 atoms, bands at 1 k-point): 5 s (36 k-points) and 18 s (4×4×4 k-mesh) on 4 vCPUs (Intel Xeon).", "HSE06 single point with band energies (11 atoms, 36 k-points, bands at 1 k-point): 10 s on 16 vCPUs (AMD EPYC).", "HSE06 single point (22 atoms, 9 k-points, cell with vacuum): 30 s on 16 vCPUs (Intel Xeon).", "Together these used 4.8 vCPU-hours."]}}